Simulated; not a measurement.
{"formula": "TaSeS", "space_group": "R3m", "property": "one free layer's structure and bands, and the energy to peel it off the crystal", "method": {"name": "r²SCAN+rVV10", "program": "dft", "known_error": "Layers with moments or a Hubbard U are all but untested against measurement, and in our tests of r²SCAN+rVV10 on others its exfoliation energies lay within the wide scatter of measurements for three crystals and 35% under the one measurement for a fourth, and of gapless layers only graphene has been compared, whose work function it put 0.3 eV too low."}, "notes": ["The layer is polar, so its work functions are for its lower face and then its upper one, by the heights in its structure.", "The layer's values leave out spin–orbit coupling.", "The free layer keeps the order of spins that it has within the crystal, and no other was tried.", "r²SCAN can give a metal moments that the real one lacks, so the layer's may be false, and so may the bands that it has with them.", "The shortest contact between the crystal's layers is Se–S.", "The layer was relaxed with about 14 Å of vacuum between its images, keeping its symmetry, and wasn't tested for distortions or unstable vibrations. Its cell is converged to about 0.3% by its stress, with any steps made between relaxations in fixed cells.", "The space group and the ground state are the bulk crystal's, as are the sizes of the errors in the later notes, though their warnings about the method hold for the layer too.", "The remaining notes are on the crystal's structure and ground state.", "The magnetic orders were compared without spin–orbit coupling, which is strong on Ta, and can change which is lowest."], "caution": "The crystal's structure or ground state is in some doubt; see the notes after the results.", "values": {"exfoliation_energy_meV_per_Å2": 22.9, "exfoliation_energy_meV_per_atom": 76, "layer_band_gap_eV": 0.0, "layer_states_at_fermi_level_per_eV_per_atom": 0.52, "layer_work_function_eV": [5.76, 5.54], "layer_step_in_vacuum_level_eV": 0.22, "layer_magnetic_order": "ferromagnetic", "layer_net_moment_μB_per_formula_unit": 0.71, "layer_thickness_between_outermost_nuclei_Å": 3.21, "layer_strain_when_freed_percent": 0.0, "layer_spacing_in_the_crystal_Å": 6.3, "shortest_contact_between_layers_Å": 3.65}, "structure": {"free_layer": {"layer_group_in_its_standard_setting": "p3m1", "cell": {"a": 3.39, "b": 3.39, "gamma": 120.0}, "columns": ["element", "x", "y", "height_Å", "moment_within_its_sphere_μB"], "atoms": [["Ta", 0.0, 0.0, -0.104, 0.32], ["Se", 0.3333, 0.6667, 1.607, 0.01], ["S", 0.3333, 0.6667, -1.607, 0.04]], "relaxed_in": "r²SCAN+rVV10"}, "bulk_crystal": {"cell": {"a": 3.39, "c": 18.886}, "sites": [["Ta", "3a", 0, 0, 0], ["Se", "3a", 0, 0, 0.424], ["S", "3a", 0, 0, 0.2538]], "relaxed_in": "r²SCAN+rVV10", "starting_structure": "a calculated one from the Alexandria database"}}, "ground_state": {"method": "r²SCAN+rVV10", "program": "dft", "energy_above_hull_meV_per_atom": 4, "magnetic_order": "ferromagnetic", "kind_of_order_is_decided_in_this_method": false}, "notes_on_the_results": {"notes": ["The remaining notes are on the crystal's structure and ground state.", "The magnetic order is undecided, since the lowest states are too close to rank with confidence. DFT often gives a metal weak moments that the real one lacks, so this one's may not be real."]}, "run_times": {"this_property": ["r²SCAN+rVV10 single point, 5 runs (3 atoms, spin-polarised): from 16 s (256 k-points, cell with vacuum) to 82 s (2,816 k-points) on 4 vCPUs (AMD EPYC), summing to 4.4 min.", "r²SCAN+rVV10 single point (3 atoms, 2,816 k-points, spin-polarised): 38 s on 16 vCPUs (AMD EPYC).", "r²SCAN+rVV10 relaxation in a fixed cell, 2 runs (3 atoms, 256 k-points, spin-polarised, cell with vacuum): 8 s (3 steps) and 9 s (4 steps) on 16 vCPUs (AMD EPYC).", "r²SCAN+rVV10 single point with band energies (3 atoms, 256 k-points, bands at 168 k-points, spin-polarised, cell with vacuum): 22 s on 16 vCPUs (AMD EPYC).", "r²SCAN+rVV10 single point with band energies (3 atoms, 256 k-points, bands at 102 k-points, spin-polarised, cell with vacuum): 30 s on 4 vCPUs (AMD EPYC).", "Together these used 40 vCPU-minutes."]}}